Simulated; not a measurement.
{"formula": "K2PaUS6", "space_group": "P4/mmm", "property": "Bader charges", "method": {"name": "r²SCAN+rVV10, with Bader's analysis of the density", "program": "our DFT code", "known_error": "In our tests on over 100 crystals, our DFT code's and VASP's mean charges of an element differed by 0.01 e in the median, and by about 0.3 e at most, in perchlorates, where our DFT code's match a calculation with all the electrons."}, "notes": ["A Bader charge is not an oxidation state: in a salt it's usually smaller, and in an alloy it also counts how the atoms share the space.", "Our own script averages the atoms' charges, and gives any maximum of the density on a bond between two like atoms of a non-metal or metalloid to those atoms.", "The values leave out spin–orbit coupling.", "The remaining notes are on the crystal's structure and ground state.", "Few compounds of Pa have been made, so a missing competing phase is likelier than usual.", "A partly filled 5f shell has several states in r²SCAN, and a calculation can end in one that is up to 0.1 eV per atom above the lowest, with another gap and another ranking of the magnetic orders.", "The ground state's moments on uranium are the spins alone, without the orbital moments that spin–orbit coupling brings. The real moments on uranium, and their order, may be quite different, or they may vanish.", "r²SCAN puts the filled 5f levels of uranium too high and the empty ones too low, so the real gap may be much wider than r²SCAN's.", "With spin–orbit coupling a gap in r²SCAN+rVV10 is usually too narrow, so it needn't be nearer the real one than the gap without.", "r²SCAN+rVV10 can choose the wrong magnetic order, or give one to a crystal that really has none."], "caution": "The crystal's structure or ground state is in some doubt; see the notes after the results.", "structure": {"cell": {"a": 7.35, "c": 5.196}, "sites": [["K", "2e", 0, 0.5, 0.5], ["Pa", "1a", 0, 0, 0], ["U", "1c", 0.5, 0.5, 0], ["S", "1b", 0, 0, 0.5], ["S", "1d", 0.5, 0.5, 0.5], ["S", "4j", 0.251, 0.251, 0]], "relaxed_in": "r²SCAN+rVV10", "starting_structure": "a calculated one from the Alexandria database"}, "values": {"mean_charges_e": {"K": 0.87, "Pa": 2.34, "U": 2.18, "S": -1.04}, "mean_basin_volumes_Å3": {"K": 23.3, "Pa": 18.4, "U": 18.2, "S": 32.9}}, "ground_state": {"method": "r²SCAN+rVV10", "program": "our DFT code", "energy_above_hull_meV_per_atom": 22, "magnetic_order": "antiferromagnetic", "kind_of_order_is_decided_in_this_method": false}, "notes_on_the_results": {"notes": ["The remaining notes are on the crystal's structure and ground state.", "The magnetic order is undecided, since the states that were compared may fill their orbitals differently.", "An earlier run with moments ended about 30 meV per atom below the ground state that is given, in a state of the electrons that the final runs didn't find again. So the crystal's energy is probably too high by about that, and the differences between its magnetic orders are in doubt."]}, "run_times": {"this_property": ["Our DFT code, r²SCAN+rVV10 single point with Bader charges (20 atoms, 64 k-points, spin-polarised): 22 s on 16 vCPUs (AMD EPYC)."]}}